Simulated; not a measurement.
{"formula": "Zr4N3S", "space_group": "P6_3/mmc", "property": "electric field gradients and quadrupole couplings", "method": {"name": "r²SCAN", "program": "dft", "known_error": "In our tests on 74 crystals, 83 quadrupole couplings of various elements lay typically 10% from the measured ones, and within 25% four times in five, though small ones can be far off."}, "notes": ["The gradients are for atoms at rest. Vzz is the tensor's principal value of largest size. A coupling is the size of eQVzz/h, for the isotope's tabulated quadrupole moment Q (Stone, IAEA, INDC(NDS)-0833, 2021). A site's number counts its element's sites in the structure's order."], "caution": "Some of these results are doubtful; see the notes after them.", "structure": {"cell": {"a": 3.309, "c": 22.656}, "sites": [["Zr", "4e", 0, 0, 0.1693], ["Zr", "4f", "1/3", "2/3", 0.0595], ["N", "2a", 0, 0, 0], ["N", "4f", "1/3", "2/3", 0.6133], ["S", "2c", "1/3", "2/3", 0.25]], "relaxed_in": "r²SCAN", "starting_structure": "a calculated one from the Open Quantum Materials Database"}, "values": {"sites": {"Zr1": {"Vzz_1e21_V_per_m2": 0.03}, "Zr2": {"Vzz_1e21_V_per_m2": 1.41, "asymmetry": 0.0, "isotope": "91Zr", "quadrupole_coupling_size_MHz": 6.01, "highest_NQR_line_MHz": 1.8}, "N1": {"Vzz_1e21_V_per_m2": -0.72, "asymmetry": 0.0, "Vzz_axis": "along c", "isotope": "14N", "quadrupole_coupling_size_MHz": 0.355, "highest_NQR_line_MHz": 0.266}, "N2": {"Vzz_1e21_V_per_m2": 0.17, "asymmetry": 0.0, "Vzz_axis": "along c", "isotope": "14N", "quadrupole_coupling_size_MHz": 0.084, "highest_NQR_line_MHz": 0.063}, "S": {"Vzz_1e21_V_per_m2": 4.42, "asymmetry": 0.0, "isotope": "33S", "quadrupole_coupling_size_MHz": 7.41, "highest_NQR_line_MHz": 3.71}}}, "ground_state": {"method": "r²SCAN", "program": "dft", "energy_above_hull_meV_per_atom": 63, "magnetic_order": "none"}, "notes_on_the_results": {"notes": ["At N2, a coarser mesh of k-points changes the gradient by 5%.", "By Löwdin's projections, N1's p orbital along the axis of Vzz holds 1.45 electrons, and the two across it 1.42 each on average; N2's p orbital along the axis of Vzz holds 1.41 electrons, and the two across it 1.40 each on average. These counts move charge from anions to cations, so they compare only between sites with like neighbours, and to about 0.03 electron. In our tests an imbalance of under 0.2 electron followed the gradient poorly.", "At Zr1, Zr2 and S, a coarser mesh of k-points may change the gradient by up to a quarter, or by 0.04 × 10²¹ V/m² where it is small.", "At Zr1 the asymmetry comes out as 0.00, and 91Zr's coupling and highest NQR line as 0.11 and 0.033 MHz. Only Vzz is given as a value, and it shows only that the gradient is near zero, since in a metal so small a one may be mostly the k-mesh's noise."]}, "run_times": {"this_property": ["r²SCAN single point with electric field gradients (16 atoms, 1,083 k-points): 9 s on 16 vCPUs (AMD EPYC).", "r²SCAN single point with electric field gradients (16 atoms, 675 k-points): 19 s on 4 vCPUs (AMD EPYC).", "r²SCAN single point (16 atoms, 675 k-points): 29 s on 4 vCPUs (AMD EPYC).", "Together these used 5.6 vCPU-minutes."]}}